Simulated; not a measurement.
{"formula": "Pd7ZnSb2Te2", "space_group": "I4/mmm", "property": "electric field gradients and quadrupole couplings", "method": {"name": "r²SCAN", "program": "our DFT code", "known_error": "In our tests on 74 crystals, 83 quadrupole couplings of various elements lay typically 10% from the measured ones, and within 25% four times in five, though small ones can be far off."}, "notes": ["The gradients are for atoms at rest. Vzz is the tensor's principal value of largest size. A coupling is the size of eQVzz/h, for the isotope's tabulated quadrupole moment Q (Stone, IAEA, INDC(NDS)-0833, 2021). A site's number counts its element's sites in the structure's order.", "Spin–orbit coupling is left out, which can move the gradients at and beside Sb and Te. In our tests it moved some heavy elements' by next to nothing, and Bi's in Bi₂Se₃ by over half."], "caution": "Some of these results are doubtful; see the notes after them.", "structure": {"cell": {"a": 3.966, "c": 30.572}, "sites": [["Pd", "2a", 0, 0, 0], ["Pd", "4e", 0, 0, 0.203], ["Pd", "8g", 0, 0.5, 0.0621], ["Zn", "2b", 0, 0, 0.5], ["Sb", "4e", 0, 0, 0.1176], ["Te", "4e", 0, 0, 0.2914]], "relaxed_in": "r²SCAN", "starting_structure": "a calculated one from the Alexandria database"}, "values": {"sites": {"Pd1": {"Vzz_1e21_V_per_m2": -4.42, "asymmetry": 0.0, "isotope": "105Pd", "quadrupole_coupling_size_MHz": 70.5, "highest_NQR_line_MHz": 21.2}, "Pd2": {"Vzz_1e21_V_per_m2": -2.22, "asymmetry": 0.0, "isotope": "105Pd", "quadrupole_coupling_size_MHz": 35.3, "highest_NQR_line_MHz": 10.6}, "Pd3": {"Vzz_1e21_V_per_m2": 4.13, "asymmetry": 0.29, "isotope": "105Pd", "quadrupole_coupling_size_MHz": 66.0, "highest_NQR_line_MHz": 19.5}, "Zn": {"Vzz_1e21_V_per_m2": 0.21, "asymmetry": 0.0, "isotope": "67Zn", "quadrupole_coupling_size_MHz": 0.632, "highest_NQR_line_MHz": 0.189}, "Sb": {"Vzz_1e21_V_per_m2": -19.2, "asymmetry": 0.0, "Vzz_axis": "along c (towards a neighbouring Pd)", "isotope": "121Sb", "quadrupole_coupling_size_MHz": 253, "highest_NQR_line_MHz": 75.8}, "Te": {"Vzz_1e21_V_per_m2": -14.6, "asymmetry": 0.0}}}, "ground_state": {"method": "r²SCAN", "program": "our DFT code", "energy_above_hull_meV_per_atom": 95, "magnetic_order": "none"}, "notes_on_the_results": {"notes": ["By Löwdin's projections, Sb's p orbital along the axis of Vzz holds 1.18 electrons, and the two across it 1.01 each on average. These counts move charge from anions to cations, so they compare only between sites with like neighbours, and to about 0.03 electron. In our tests an imbalance of under 0.2 electron followed the gradient poorly.", "The gradient at Pd1, Pd2 and Pd3 is what is left of large parts that cancel. In our repeats of gradients over 0.3 × 10²¹ V/m² that passed our other checks, our DFT code's and VASP's sizes differed by over a quarter at 3 of 36 sites of Pd and 12 of 55 of Pt.", "At Pd1, Pd2, Pd3, Zn and Te, a coarser mesh of k-points may change the gradient by up to a quarter, or by 0.04 × 10²¹ V/m² where it is small."]}, "run_times": {"this_property": ["Our DFT code, r²SCAN single point with electric field gradients (12 atoms, 1,024 k-points): 15 s on 16 vCPUs (Intel Xeon).", "Our DFT code, r²SCAN single point with electric field gradients (12 atoms, 400 k-points): 34 s on 4 vCPUs (Intel Xeon).", "Our DFT code, r²SCAN single point (12 atoms, 400 k-points): 53 s on 4 vCPUs (Intel Xeon).", "Together these used 9.8 vCPU-minutes."]}}